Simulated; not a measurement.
{"formula": "Sc4Pt2AgAu", "space_group": "R-3m", "property": "optical response and colour of a metal", "method": {"name": "r²SCAN", "program": "dft", "known_error": "In our tests on 21 metals, its reflectance near 633 nm missed the measured one by 4 percentage points in the median, but by 19 to 28 in copper, TiN and AuAl₂, and in an earlier test by 38 in VN."}, "notes": ["The spectrum is that of independent particles, without local fields or spin–orbit coupling. The free electrons' damping isn't calculated, but taken as 0.1 eV. The transitions between bands are smeared by 0.1 eV, and their lifetimes, which would smooth peaks and dips, are left out.", "A reflectance is a flat surface's at normal incidence, and the colour is that of its mirror reflection in daylight. They and ε are means over polarisations. The film is free-standing and has that mean ε, and the sunlight is AM1.5G. The sphere is far smaller than the wavelength, and a value for a range is a mean over photon energy. The dip is the lowest clear local minimum from 390 to 750 nm, and its place is only rough.", "The lowest plasmon is taken as the first energy at which ε₁ rises through zero with an ε₂ under 2, or under 5 if that zero is sharp. The strongest peak of energy loss can lie far higher. Over 8 eV ε₁ often grazes zero, so the plasmon can be many eV wide, and another zero could have counted. Its energy hasn't been tested against measurement."], "values": {"unscreened_plasma_energy_of_free_electrons_eV": 4.8, "least_unscreened_plasma_energy_over_polarisations_eV": 4.55, "polarisation_of_plasmon_and_onset": "none, as they are those of the mean ε", "lowest_plasmon_eV": 11.84, "interband_onset_eV": null, "reflectance_percent": {"450 nm": 22, "550 nm": 36, "633 nm": 55, "650 nm": 57}, "permittivity_at_633_nm": {"ε1": -4.4, "ε2": 5.9}, "dip_in_reflectance": {"wavelength_nm": 460, "reflectance_percent": 22}, "interband_ε2": {"0.5 eV": 93, "0.75 eV": 35, "1 eV": 16, "1.25 eV": 9.2, "1.5 eV": 6.6, "2 eV": 5.4, "3 eV": 5.2, "5 eV": 13}, "plasmonic_quality_−ε1/ε2_at_633_nm": 0.75, "colour_CIELAB": {"L*": 68, "a*": 13, "b*": 23, "C*": 27}, "sunlight_absorbed_by_an_opaque_piece_percent": 39, "daylight_through_a_10_nm_film_percent": 61, "width_of_hyperbolic_range_eV": 0.0, "absorption_of_a_small_sphere_in_water_um2_per_um3": {"400 to 700 nm": 29, "700 to 1350 nm": 6.9}, "mean_interband_ε2_from_800_to_2500_nm": 25}, "structure": {"cell": {"a": 4.71, "c": 23.181}, "sites": [["Sc", "6c", 0, 0, 0.1258], ["Sc", "6c", 0, 0, 0.376], ["Pt", "6c", 0, 0, 0.2537], ["Ag", "3a", 0, 0, 0], ["Au", "3b", 0, 0, 0.5]], "relaxed_in": "r²SCAN", "starting_structure": "a calculated one from the Alexandria database"}, "ground_state": {"method": "r²SCAN", "program": "dft", "energy_above_hull_meV_per_atom": 12, "magnetic_order": "none"}, "notes_on_the_results": {"notes": ["The free electrons' plasma energy is 4.80 eV (4.9 across c and 4.6 along c). The mean ε₁ first rises through zero at 2.36 eV, but with an ε₂ of 4.4 that is too damped to count as a plasmon. With such a loss a zero counts only if its width is under a fifth of its energy, and this one's width is 0.82 eV. The lowest zero that is sharp, or has little loss, is the plasmon at 11.84 eV.", "Up to 8 eV, the mean ε₂ of the transitions between bands has a local peak of 13 at 5.1 eV. It is already over 1 at 0.3 eV, the lowest energy that is looked at, so no onset is given. A clear window, in which it stays under 1 just above the plasmon, is looked for only where the plasmon lies under 5 eV.", "At 633 nm, depending on the polarisation, it reflects 56% across c and 53% along c, a contrast of 4 points by the unrounded values.", "Between 0.5 and 5 eV, a small sphere of it in water absorbs with its most prominent peak at 2.16 eV, where its cross-section for each volume is 44 μm² per μm³ and ε is −2.3 + 4.7i. The sphere's plasmon needs ε₁ near −3.5 and a small ε₂.", "From 5.59 eV to 5.66 eV, ε₁ is negative for one polarisation and positive for another. But to count as hyperbolic it has to be larger in size than ε₂ in both, and no such range is 0.05 eV wide. Within that stretch it comes nearest at 5.63 eV, where ε is 0.34 + 12i across c and −0.37 + 11i along c."]}, "run_times": {"this_property": ["r²SCAN single point with independent-particle optics (8 atoms, 500 k-points, 134 bands, k·p interpolation between the k-points): 70 s on 4 vCPUs (AMD EPYC)."]}}